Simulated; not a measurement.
{"formula": "Ba3O2Br2", "space_group": "C2/m", "property": "spin–orbit splittings at the band edges", "method": {"name": "r²SCAN with spin–orbit coupling", "program": "dft", "known_error": "In our tests on 11 semiconductors with no atom heavier than tellurium, r²SCAN's split-off energies were typically 5% under the measured ones (in Carrier and Wei, arXiv:cond-mat/0403409), while its gaps are usually too narrow, and its spin splittings have had only one test against measurement (Sakano et al., arXiv:1205.3005)."}, "notes": ["The bands, and so the gap, were made self-consistent with spin–orbit coupling, with no atom moved.", "The crystal has an inversion, which with time reversal keeps every level twofold, so no band's spins are split.", "Coordinates of k are in the reciprocal axes of the conventional cell.", "The remaining notes are on the crystal's structure and ground state.", "The gap in r²SCAN+rVV10 is typically 20 to 30% too narrow, by our tests."], "values": {"r²SCAN_gap_without_the_coupling_eV": 2.91, "r²SCAN_gap_with_the_coupling_eV": 2.91, "valence_top_at": "zone-boundary point k = (0.5, 0.5, 0)", "conduction_bottom_at": "zone-boundary point k = (1, 0, 0)", "valence_spin_splitting_meV": 0, "valence_spin_splitting_coefficient_α_eV_Å": 0, "conduction_spin_splitting_meV": 0, "conduction_spin_splitting_coefficient_α_eV_Å": 0}, "structure": {"cell": {"a": 14.256, "b": 4.216, "c": 8.317, "beta": 124.09}, "sites": [["Ba", "2a", 0, 0, 0], ["Ba", "4i", 0.1902, 0, 0.7673], ["O", "4i", 0.1957, 0, 0.0761], ["Br", "4i", 0.4339, 0, 0.6491]], "relaxed_in": "r²SCAN+rVV10", "starting_structure": "a calculated one from the Alexandria database"}, "ground_state": {"method": "r²SCAN+rVV10", "program": "dft", "energy_above_hull_meV_per_atom": 34, "magnetic_order": "none"}, "notes_on_the_results": {"notes": ["Without the coupling, neither edge is a threefold level that lies clear of the other bands, so no split-off energy is given."]}, "run_times": {"this_property": ["r²SCAN single point, 2 runs (7 atoms): 10 s (48 k-points) and 30 s (200 k-points) on 4 vCPUs (Intel Xeon).", "r²SCAN single point with band energies, 2 runs (7 atoms, 48 k-points): 11 s (bands at 40 k-points) and 18 s (bands at 93 k-points) on 4 vCPUs (Intel Xeon).", "r²SCAN+SOC single point with band energies (7 atoms, 48 k-points, with a search for the band edges over many further k-points): 18 s on 16 vCPUs (Intel Xeon).", "Together these used 9.4 vCPU-minutes."]}}